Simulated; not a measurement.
{"title": "Selective deposition: MoOF₄ [tetrafluorooxomolybdenum] on a layer of the inhibitor SiMe₂(NMe₂)₂ [bis(dimethylamino)dimethylsilane] on bare W(110)", "layer": {"each_molecule_binds_by": "SiMe₂(NMe₂)₂ → SiC₄H₁₂N* + C₂H₆N*", "molecules_in_the_full_cell": 2, "molecules_per_nm2": 1.3, "note": "The layer is taken as given here, whether or not it would form and last at a process's temperature."}, "notation": "A star marks what is bound to the surface, and an inhibitor's group is written as its formula in square brackets.", "series": [{"series": "Selective deposition: MoOF₄ [tetrafluorooxomolybdenum] on a layer of SiMe₂(NMe₂)₂ [bis(dimethylamino)dimethylsilane] on each surface", "what_changes": "the surface"}, {"series": "Selective deposition: each precursor on a layer of SiMe₂(NMe₂)₂ [bis(dimethylamino)dimethylsilane] on bare W(110)", "what_changes": "the precursor"}, {"series": "Selective deposition: MoOF₄ [tetrafluorooxomolybdenum] on a layer of each inhibitor on bare W(110)", "what_changes": "the inhibitor"}], "method": {"slab": "The slab was cut from the bulk crystal, with 4 atomic layers. The lowest 2 are held at the bulk's places. Its pattern was then repeated in a wider cell. Learned potentials proposed the layer's packing. For this record DFT relaxed all but the 42 held atoms of the slab's 138 (W₈₄Si₂C₁₂H₃₆N₄), in a periodic cell of 12.94 by 12.94 Å at 118° (1.48 nm²) that is 27.5 Å high. Those atoms and that height are the full layer's.", "dft": "Plane-wave PAW DFT, with a cutoff of 570 eV (around which the plane waves fade out), a 2×2 mesh of k-points shifted from Γ by 0.5 and 0.5 of a step, Gaussian smearing of 0.2 eV and a dipole correction. Each gas is one molecule in a box, at the same cutoff. Structures were converged on r²SCAN+rVV10's own forces, to 0.05 eV/Å, or at worst 0.1, unless a doubt says otherwise, by our optimiser, in which a learned potential only chooses the next point. Each energy is then a single point with a search for lower electronic states, magnetic ones included. The values in optB88-vdW and rev-vdW-DF2 are such single points on r²SCAN+rVV10's structures, and not those methods' own minima or saddles.", "search": "The structures were proposed by the potential PET-MAD (PET-MAD-S 1.6, learned from r²SCAN without spin), with D3(BJ) added. For binding, the whole precursor was dropped on the layer from up to 32 starts, and the lowest were briefly annealed with the layer. A reaction's own start counts as bound too, unless the potential's way in to it has a hump that would hinder it. A lower start behind such a hump is noted, or listed as a reaction if it binds by over 1.8 eV. Each search's energies count from the lowest, in DFT, of a few forms of the layer alone, among them any lower one that it had itself made. These reactions were searched, unless a note says otherwise: the sort that is fastest on the clean face and up to two others, at the roomiest places that the layer leaves, and the likeliest of a few sorts of attack on the inhibitor. For each, the precursor was lowered into the layer from up to 32 starts, held with its bonds half made, and annealed. The lowest structures were climbed to saddles, or scanned along those bonds. Where the top was low, the precursor was also drawn back out by stages, to look for a higher point on its way in. DFT then converged the best path's top and its products, but didn't follow the path between them. A saddle has a negative curvature in DFT along the reacting bonds, and may have soft unstable motions besides. Where none was reached, the top is a structure that springs held, without the springs' energy, which can lie above or below the true saddle. Where the way in has a top too, the values are for the one whose free energy at 500 K is estimated to be higher, and each rate takes whichever is higher by its own method and temperature. A second learned potential also annealed some of the best structures, and its structure is used where DFT found that clearly lower. A lower pose or path, or another reaction altogether, may exist.", "warnings": "The optimiser's points go through the program's interface for dynamics, which can warn of a trajectory's energy whenever the search jumps to an unrelated structure. A real change of electronic state at a given structure shows against its single point, and is then listed as a doubt.", "states": "All of these are r²SCAN+rVV10's, unless a key names another method. An atom's number is its place in the cell, and a bonded neighbour is any atom within about 1.3 times the sum of the covalent radii, which at a saddle can be a mere contact. Energies count from the surface before the step, with any arriving gas far away. Atoms' moments are Hirshfeld's. The dipole is the whole cell's, and is positive where its positive end is on top. The room above a site is the mean distance to the inhibitors' nearest heavy atom from points 1.5, 3 and 4.5 Å above it, each counted up to 6 Å. Positions are those of the precursor and the atoms that hold it, with the vacuum along +z.", "rates": "Rates are by transition-state theory, from each named method's energies on r²SCAN+rVV10's structures, with a value for each temperature. The spread is the range of the methods' logarithms. rev-vdW-DF2 and optB88-vdW are close kin, so their agreement shows little. Gases are ideal, with their translation, rigid rotation, symmetry number and spin. Vibrations from the clean face are r²SCAN+rVV10's harmonic ones for the same sort of state without the inhibitor, so they leave out any entropy that crowding takes. Estimated vibrations come from a rule of ours, which turns a gas's rigid motions into soft vibrations and is fitted to calculated ones, so their prefactors are only typical ones. On 919 calculated states, most of them outside that fit, it misses the free energy's thermal part by 12% on average (about 13-fold in a rate at 280 °C), and by far more with bulky ligands, so it's shifted to match a like calculated state where there is one. Every site is taken to cover 0.2 nm², to match the calculated one, to ignore its neighbours and to trap each molecule that strikes it while it's empty. Desorption follows from that by detailed balance. “At once” marks a constant over kT/h, about 10¹³ s⁻¹, where this theory fails and no spread is given. A reaction's rate is how fast an unreacted site is converted for good, if that were its only reaction. A product can fall back until its by-product leaves, or until a further step uses it up, which is assumed to take a second. Only the time that a site spends unreacted is counted, so a rate can exceed that step's. The rate includes the wait for a molecule, so it can't exceed the collisions, and methods that all reach that limit may still differ on the barrier. Tunnelling, other conformers and a weakly bound molecule's free gliding are left out, so the spread isn't the whole error. These are single steps on an ideal face, and not rates of growth."}, "known_errors": ["This method's transition states missed our check against measurements: r²SCAN+rVV10 put 18 of 19, mostly of small molecules on silicon and metals, lower against the gas than experiments do, and was off by 0.38 eV on average (76% of their mean size, or 3.7 decades in a rate at 250 °C), and rev-vdW-DF2 by 0.30 eV (59%). A second check judged r²SCAN+rVV10's mean errors by pass marks that we fixed beforehand. Its measurements are mostly of small molecules, and its desorptions mostly of weakly bound ones, near 200 K. The 55 free-energy barriers to desorption from metals were 22% off, mostly too high, which passes, but is no better than guessing one value for all (rev-vdW-DF2 was 30% off, mostly too low, and misses). Without Au and Ag r²SCAN+rVV10's error is 32%, which would miss. The 31 on bare oxides and graphite were 18% off, which passes (rev-vdW-DF2 was 29% off, and misses). The 20 prefactors of desorption were 1.5 decades off, mostly too high, which only just passes, but is no better than guessing one value for all. The 16 free-energy barriers to a first reaction on metals were 26% off, mostly too low, which misses (rev-vdW-DF2 was 26% off, mostly too low, and misses). The 14 free-energy barriers to a layer's decomposition on metals were 51% off, mostly too high, which misses, and is no better than guessing one value for all (rev-vdW-DF2 was 50% off, and misses). The worst was four times too high, in a perfect layer that left its fragments no free site, and 3 more layers gave no value. The 10 chances that a precursor reacts at a collision were 4.2 decades off, too high in 8, which misses, and is no better than guessing one value for all (rev-vdW-DF2 was 4.0 decades off, too high in 8, and misses). About half of those references are our estimates from the dose that saturates a face, whereas the calculation is for its best site. The 12 chances that H₂ or CH₄ reacts at a collision with a metal were 1.6 decades off, too high in 12, which passes (rev-vdW-DF2 was 1.0 decades off, too high in 10, and passes). The 43 full layers' densities were 27% off, which misses. On metals the outcome was right for 42 of 43 molecules that react on heating, and 18 of 27 that leave whole, which misses. Another 5 of its slowest cases hadn't ended. No rate was checked for a precursor of Mo, Ru or Hf, on a native oxide, or for any precursor on a layer.", "The layer is one packing in a small periodic cell, on an ideal slab, and a missing molecule repeats in every cell. A real layer has a range of gaps, and boundaries and dirt, and can spread aside to make room. A co-reactant can also change it, as by hydrolysing a silane's remaining ligands. So these numbers don't say whether a real film grows. No barrier in a layer has been checked against a measurement.", "Forty cases on layers were searched again, from another seed and with twice the effort. In r²SCAN+rVV10, 76 bound states moved by 0.06 eV on average (5% of the binding), and three were lower by 0.2 to 0.9 eV. 126 reactions' tops moved by 0.15 eV (13% of their mean distance from the gas's level): 12 were lower by 0.2 to 1.3 eV, and 14 higher by 0.2 to 1.0. So the fastest rate at 250 °C moved over a hundredfold on 17 of 75 faces. Both searches share their potentials and their rules for sites, and can miss the same path.", "Outside the rates, energies are electronic ones, extrapolated to no smearing, with no zero-point, thermal or entropy terms and no spin–orbit coupling. They hold for this slab and coverage, and the slab's size wasn't varied for this case.", "These are calculated steps on ideal slabs, and no forecast of whether or where a film grows, even where the methods agree. A rule that we built on such steps called 22 of 50 published cases of selective deposition rightly (44%), where always saying “no selectivity” gets 25."], "on_the_full_layer": {"the_layer_alone": {"room_above_the_roomiest_site_Å": 2.9, "work_function_eV": 3.09, "dipole_e_Å": 1.61}, "binding": {"value": {"quantity": "adsorption energy of the whole precursor, which is negative where it binds", "eV": {"r²SCAN+rVV10": -1.73, "optB88-vdW": -1.46, "rev-vdW-DF2": -1.23}, "agreement": "The slab's 3 methods with dispersion agree on the sign, and span 0.50 eV, or 29% of r²SCAN+rVV10's value."}, "held_by": "bonding of its O to the face's W", "shortest_distances_Å": {"its O to the face's W": 2.16}, "height_of_its_Mo_above_the_undisturbed_layer's_highest_heavy_atom_Å": 0.4, "bader_charge_of_the_bound_molecule_e": -1.02}, "reactions": [{"sort": "scission of its Mo–O bond", "equation": "MoOF₄ → MoF₄* + O*"}], "not_searched": ["No further reaction was searched, since in the learned potential the precursor reacts freely with the face itself."], "rates": {"celsius": [250, 400, 550], "gas_pressure_Pa": 10, "log10_collisions_with_a_site_per_second": [4.2, 4.2, 4.1], "the_whole_molecule": {"vibrations": "estimated", "entropy_of_adsorption_J_per_mol_K_at_400_C_and_1_bar": -202, "desorption": {"log10_prefactor_per_second_at_400_C": 18.5, "arrhenius_activation_energy_eV_at_400_C": {"r²SCAN+rVV10": 1.68, "rev-vdW-DF2": 1.17, "optB88-vdW": 1.41}, "log10_rate_constant_per_second": {"r²SCAN+rVV10": [2.3, 5.9, 8.2], "rev-vdW-DF2": [7.2, 9.7, 11.3], "optB88-vdW": [4.9, 8.0, 9.9], "spread": [4.9, 3.8, 3.1]}}, "log10_share_of_sites_taken_if_it_did_not_react": {"r²SCAN+rVV10": [0.0, -1.8, -4.1], "rev-vdW-DF2": [-3.0, -5.6, -7.2], "optB88-vdW": [-0.8, -3.8, -5.8], "spread": [3.0, 3.8, 3.1]}}, "reactions": [{"equation": "MoOF₄ → MoF₄* + O*"}]}}, "on_the_layer_with_one_molecule_missing": {"the_layer_alone": {"room_above_the_roomiest_site_Å": 4.9, "work_function_eV": 3.68, "dipole_e_Å": 1.12}, "binding": {"value": {"quantity": "adsorption energy of the whole precursor, which is negative where it binds", "eV": {"r²SCAN+rVV10": -4.59, "optB88-vdW": -4.08, "rev-vdW-DF2": -3.99}, "agreement": "The slab's 3 methods with dispersion agree on the sign, and span 0.60 eV, or 13% of r²SCAN+rVV10's value."}, "held_by": "bonding of its Mo to the face's W, bonding of its O to the face's W and bonding of its F to the face's W", "shortest_distances_Å": {"its O to the face's W": 2.01, "its Mo to the face's W": 2.66}, "height_of_its_Mo_above_the_undisturbed_layer's_highest_heavy_atom_Å": -1.5, "bader_charge_of_the_bound_molecule_e": -1.89}, "reactions": [{"sort": "scission of its Mo–O bond", "equation": "MoOF₄ → MoF₄* + O*", "outcome": "DFT converged a saddle, which in the learned potential leads from the whole precursor to the products. On the way in between the inhibitors, the potential found no hump that lay above both its own top of the reaction and a level 1.1 eV under the gas. That top lies below the bound precursor, so no barrier from there was found.", "values": [{"quantity": "energy of the saddle, from the layer and the gas apart", "eV": {"r²SCAN+rVV10": -4.62, "optB88-vdW": -4.04, "rev-vdW-DF2": -3.93}, "agreement": "The slab's 3 methods with dispersion agree on the sign, and span 0.69 eV, or 15% of r²SCAN+rVV10's value."}, {"quantity": "that top less the same reaction's on the clean face, each from its own reactants apart, in its own cell and at its own best site, which needn't be the same one", "eV": {"r²SCAN+rVV10": -0.35, "optB88-vdW": -0.4, "rev-vdW-DF2": -0.34}, "agreement": "The slab's 3 methods with dispersion agree on the sign, and span 0.06 eV, or 17% of r²SCAN+rVV10's value."}, {"quantity": "reaction energy with all the products on the surface, from the layer and the gas apart", "eV": {"r²SCAN+rVV10": -5.49, "optB88-vdW": -4.8, "rev-vdW-DF2": -4.69}, "agreement": "The slab's 3 methods with dispersion agree on the sign, and span 0.80 eV, or 15% of r²SCAN+rVV10's value."}], "states": [{"state": "the reaction's top", "energy_eV": -4.62, "lengths_Å": {"Mo112–O113": 2.38, "O113–W64": 2.06}, "height_of_its_Mo_above_the_undisturbed_layer's_highest_heavy_atom_Å": -1.5, "bonded_neighbours_Å": {"W64": "O113 2.06, Mo112 2.43, 10 W at 2.69 to 3.25", "Mo112": "F115 1.89, F114 2.01, F117 2.02, F116 2.11, O113 2.38, W64 2.43, W82 2.98, W65 3.05, W81 3.14", "O113": "W84 1.97, W64 2.06, Mo112 2.38"}, "bader_charges_e": {"W64": 0.36, "Mo112": 1.59, "O113": -1.12}, "work_function_eV": 3.92, "dipole_e_Å": 0.93}, {"state": "the products on the surface", "energy_eV": -5.49, "lengths_Å": {"Mo112–O113": 3.25, "O113–W64": 2.13}, "height_of_its_Mo_above_the_undisturbed_layer's_highest_heavy_atom_Å": -1.4, "bonded_neighbours_Å": {"W64": "O113 2.13, Mo112 2.51, 10 W at 2.73 to 3.27", "Mo112": "F115 1.89, F117 2.03, F116 2.07, F114 2.08, W64 2.51, W82 2.84, W65 2.97, W81 3.06", "O113": "W84 2.00, W68 2.02, W64 2.13"}, "bader_charges_e": {"W64": 0.35, "Mo112": 1.42, "O113": -1.15}, "moments_muB": {"cell": 0.83, "W64": -0.07, "Mo112": 0.83, "O113": 0.0}, "work_function_eV": 3.97, "dipole_e_Å": 0.89}], "positions_Å": {"the reaction's top": "W64 2.39 3.85 12.61; W65 2.12 6.57 12.79; W81 -0.24 2.70 12.71; W82 -0.41 5.50 12.72; W84 2.50 1.06 12.73; Mo112 1.42 4.37 14.78; O113 2.66 2.45 14.11; F114 0.08 2.87 14.85; F115 2.88 4.32 15.98; F116 2.03 6.39 14.87; F117 -0.34 5.36 14.84"}}, {"sort": "the reaction of a pose as DFT relaxed it", "equation": "MoOF₄ → its products* (Mo–O parted)", "outcome": "A pose that the learned potential had reached from the gas, with springs keeping the precursor whole, reacted as DFT relaxed it. No barrier before that pose was searched for.", "values": [{"quantity": "reaction energy with all the products on the surface, from the layer and the gas apart", "eV": {"r²SCAN+rVV10": -4.36, "optB88-vdW": -3.82, "rev-vdW-DF2": -3.69}, "agreement": "The slab's 3 methods with dispersion agree on the sign, and span 0.67 eV, or 15% of r²SCAN+rVV10's value."}], "states": [{"state": "the products on the surface", "energy_eV": -4.36, "height_of_its_Mo_above_the_undisturbed_layer's_highest_heavy_atom_Å": -1.2, "bonded_neighbours_Å": {"Mo112": "F116 1.87, F117 1.89, F114 2.03, F115 2.05, W83 2.48, W79 2.87, W78 3.24"}, "bader_charges_e": {"Mo112": 1.64}, "moments_muB": {"cell": 0.64, "Mo112": 0.53}, "work_function_eV": 4.1, "dipole_e_Å": 0.78}]}], "not_searched": ["No further reaction was searched, since in the learned potential the precursor reacts freely with the face itself."], "note_on_the_rates": "The bound precursor hardly leaves at these temperatures, so its metal is taken up however slowly it then reacts.", "rates": {"celsius": [250, 400, 550], "gas_pressure_Pa": 10, "log10_collisions_with_a_site_per_second": [4.2, 4.2, 4.1], "the_whole_molecule": {"vibrations": "estimated", "entropy_of_adsorption_J_per_mol_K_at_400_C_and_1_bar": -202, "desorption": {"log10_prefactor_per_second_at_400_C": 18.5, "arrhenius_activation_energy_eV_at_400_C": {"r²SCAN+rVV10": 4.53, "rev-vdW-DF2": 3.93, "optB88-vdW": 4.02}, "log10_rate_constant_per_second": {"r²SCAN+rVV10": [-25.2, -15.4, -9.3], "rev-vdW-DF2": [-19.4, -10.9, -5.6], "optB88-vdW": [-20.3, -11.6, -6.1], "spread": [5.8, 4.5, 3.7]}}, "log10_share_of_sites_taken_if_it_did_not_react": {"r²SCAN+rVV10": [0.0, 0.0, 0.0], "rev-vdW-DF2": [0.0, 0.0, 0.0], "optB88-vdW": [0.0, 0.0, 0.0], "spread": [0.0, 0.0, 0.0]}}, "reactions": [{"equation": "MoOF₄ → MoF₄* + O*", "vibrations": "from the clean face and estimated", "over_its_transition_state_from_the_bound_molecule": {"log10_prefactor_per_second_at_400_C": 13.2, "arrhenius_activation_energy_eV_at_400_C": {"r²SCAN+rVV10": 0.02, "rev-vdW-DF2": 0.11, "optB88-vdW": 0.1}, "log10_rate_constant_per_second": {"r²SCAN+rVV10": [13.0, 13.1, 13.1], "rev-vdW-DF2": [12.2, 12.4, 12.6], "optB88-vdW": [12.3, 12.5, 12.7], "spread": [0.8, 0.7, 0.5]}}, "log10_reverse_rate_constant_per_second": {"r²SCAN+rVV10": [4.1, 5.9, 7.1], "rev-vdW-DF2": [5.1, 6.7, 7.7], "optB88-vdW": [5.1, 6.7, 7.8], "spread": [1.0, 0.8, 0.7]}, "log10_chance_that_a_colliding_molecule_reacts_before_it_leaves": {"r²SCAN+rVV10": [0.0, 0.0, 0.0], "rev-vdW-DF2": [0.0, 0.0, 0.0], "optB88-vdW": [0.0, 0.0, 0.0], "spread": [0.0, 0.0, 0.0]}, "log10_rate_per_site_per_second_if_it_were_the_only_reaction": {"r²SCAN+rVV10": [4.2, 4.2, 4.1], "rev-vdW-DF2": [4.2, 4.2, 4.0], "optB88-vdW": [4.2, 4.2, 4.1], "spread": [0.0, 0.0, 0.1]}}, {"equation": "MoOF₄ → its products* (Mo–O parted)", "note": "No barrier was found on the path to its product. By r²SCAN+rVV10 at 250 °C its product mostly falls back, so its rate rests on the assumed further step, and would be higher if that is quicker.", "vibrations": "estimated", "log10_rate_per_site_per_second_if_it_were_the_only_reaction": {"r²SCAN+rVV10": [-1.9, -1.3, -0.9], "rev-vdW-DF2": [-2.6, -1.8, -1.3], "optB88-vdW": [-2.2, -1.6, -1.1], "spread": [0.7, 0.5, 0.4]}}]}}, "run_times": ["annealing of the layer with the learned potential PET-MAD and D3(BJ), 2 runs (111 to 138 atoms): 245 to 352 s each on 16 vCPUs (AMD EPYC).", "search for the precursor's poses on the layer with the learned potential PET-MAD and D3(BJ), 2 runs (117 to 144 atoms): 469 to 659 s each on 16 vCPUs (AMD EPYC).", "search for the precursor's reaction in the layer with the learned potential PET-MAD and D3(BJ), 2 runs (117 to 144 atoms): 1,522 to 3,382 s each on 16 vCPUs (AMD EPYC).", "r²SCAN+rVV10 relaxation of a molecule in the DFT code, with the learned potential PET-MAD choosing the steps (6 atoms): 30 s on 8 vCPUs (AMD EPYC).", "r²SCAN+rVV10 single point of a molecule in the DFT code, with a search for lower electronic states (6 atoms): 47 s on 8 vCPUs (AMD EPYC).", "r²SCAN+rVV10 relaxation, with the learned potential PET-MAD choosing the steps, 7 runs (111 to 144 atoms): 72 to 1,602 s each on 16 vCPUs (AMD EPYC, Intel Xeon).", "anneals by molecular dynamics, and relaxations with a learned potential, and not DFT, 4 runs (117 to 144 atoms): 143 to 198 s each on one shared H100.", "r²SCAN+rVV10 single point, with a search for lower electronic states, 10 runs (111 to 144 atoms): 1,030 to 1,673 s each on 16 vCPUs (AMD EPYC, Intel Xeon).", "r²SCAN+rVV10 relaxation, with the learned potential PET-MAD choosing the steps, 3 runs (117 to 144 atoms): 482 to 904 s each on 32 vCPUs (Intel Xeon).", "r²SCAN+rVV10 single point, with a search for lower electronic states, 5 runs (117 to 144 atoms): 337 to 736 s each on 32 vCPUs (AMD EPYC, Intel Xeon).", "r²SCAN+rVV10 search for a saddle in the DFT code, with the learned potential PET-MAD choosing the steps, 3 runs (117 to 144 atoms): 460 to 813 s each on 16 vCPUs (AMD EPYC).", "r²SCAN+rVV10 search for a saddle in the DFT code, with the learned potential PET-MAD choosing the steps (144 atoms): 4,570 s on 32 vCPUs (Intel Xeon).", "r²SCAN+rVV10 held relaxation, with the learned potential PET-MAD choosing the steps (144 atoms): 237 s on 16 vCPUs (AMD EPYC).", "r²SCAN+rVV10 held relaxation, with the learned potential PET-MAD choosing the steps (144 atoms): 1,124 s on 32 vCPUs (Intel Xeon).", "rev-vdW-DF2 single point, with a search for lower electronic states, 4 runs (111 to 138 atoms): 396 to 1,916 s each on 16 vCPUs (AMD EPYC, Intel Xeon).", "optB88-vdW single point, with a search for lower electronic states, 4 runs (111 to 138 atoms): 430 to 1,928 s each on 16 vCPUs (AMD EPYC, Intel Xeon).", "rev-vdW-DF2 single point of a molecule in the DFT code, with a search for lower electronic states (6 atoms): 29 s on 8 vCPUs (AMD EPYC).", "optB88-vdW single point of a molecule in the DFT code, with a search for lower electronic states (6 atoms): 25 s on 8 vCPUs (AMD EPYC).", "rev-vdW-DF2 single point, with a search for lower electronic states, 6 runs (117 to 144 atoms): 222 to 1,069 s each on 32 vCPUs (AMD EPYC, Intel Xeon).", "optB88-vdW single point, with a search for lower electronic states, 6 runs (117 to 144 atoms): 280 to 1,224 s each on 32 vCPUs (AMD EPYC, Intel Xeon)."]}